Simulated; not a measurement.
{"formula": "CaTeO4", "space_group": "P2_1/c", "property": "refractive index and optical absorption", "method": {"name": "r²SCAN by independent particles, moved to HSE06's gap, without excitons, local fields, phonons or spin–orbit coupling", "program": "dft", "known_error": "In our tests on 54 crystals with direct gaps over 1.2 eV, it missed the refractive index measured below the gap by 3% on average, while Abbe numbers were about a quarter too high, and absorption near the edge was often only half the measured."}, "notes": ["If p, d or f levels of Te form a band edge, spin–orbit coupling mixes them, which can brighten a weak or forbidden transition, though not one that parity forbids, and can shrink the spread between polarisations.", "The onsets share the error of HSE06's gap. In our tests on 150 semiconductors to which it gave 1 to 4 eV, HSE06 missed the measured gap by 0.3 eV on average, and was up to about 1 eV too narrow in ionic ones.", "The remaining notes are on the crystal's structure and ground state.", "The gap in r²SCAN is typically 20 to 30% too narrow, by our tests."], "values": {"refractive_index_at_long_wavelengths": 1.89, "electronic_permittivity": 3.58, "refractive_index_at_589_nm": 1.93, "refractive_index_at_589_nm_by_polarisation": {"at 25° from c": 1.9, "along b": 1.93, "at 41° from a": 1.96}, "birefringence_at_long_wavelengths": 0.063, "birefringence_at_589_nm": 0.061, "abbe_number": 33, "onset_of_direct_absorption_at_1_per_μm_eV": 3.84, "onset_above_band_gap_eV": 0.34, "onset_of_direct_absorption_at_10_per_μm_eV": 4.99, "direct_absorption_at_589_nm_per_μm": 0, "efficiency_of_an_ideal_solar_cell_0.5_μm_thick_by_direct_absorption_percent": 0.3}, "structure": {"cell": {"a": 5.828, "b": 4.957, "c": 5.563, "beta": 106.06}, "sites": [["Ca", "2a", 0, 0, 0], ["Te", "2d", 0.5, 0, 0.5], ["O", "4e", 0.1986, 0.1478, 0.3987], ["O", "4e", 0.3727, 0.7478, 0.7113]], "relaxed_in": "r²SCAN", "starting_structure": "a calculated one from the Alexandria database"}, "ground_state": {"method": "r²SCAN", "program": "dft", "energy_above_hull_meV_per_atom": 30, "magnetic_order": "none"}, "notes_on_the_results": {"notes": ["Every transition is moved up by 1.09 eV, which makes the least direct gap 3.68 eV, as in HSE06. The band gap in HSE06 is 3.50 eV, and without phonons nothing is absorbed between the two.", "The transition across r²SCAN's least direct gap, at Γ, is forbidden or nearly so: its Kane energy 2|p|²/m is under 0.01 eV. The first transition at that point whose mean Kane energy is 1 eV or more lies 0.48 eV higher.", "Some polarisation reaches 1 per μm at 3.73 eV, and at 4.52 eV all of them do, a spread of 0.80 eV. The first polarisation lies at 15° from c and the last nearly perpendicular to the bc plane, 84° apart.", "Up to 11 eV, the mean ε₂, smoothed by 0.1 eV, has peaks of 2.1 at 6.2 eV and 6.2 at 10.4 eV.", "The remaining notes are on the crystal's structure and ground state.", "The crystal lies 30 meV per atom above another structure of this formula, one from the Materials Project in space group Pbcn."]}, "run_times": {"this_property": ["HSE06 single point (12 atoms, 64 k-points): 14 s on 16 vCPUs (AMD EPYC).", "r²SCAN single point with independent-particle optics (12 atoms, 120 k-points, 60-point k-mesh for the optics, 95 bands, k·p interpolation between the k-points): 40 s on 4 vCPUs (AMD EPYC).", "r²SCAN single point with independent-particle optics (12 atoms, 120 k-points, 1 k-point for the optics, 29 empty bands): 15 s on 4 vCPUs (AMD EPYC).", "Together these used 7.4 vCPU-minutes."]}}